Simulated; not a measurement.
{"formula": "PdPt3Al4", "space_group": "R3", "property": "relaxed structure and formation energy", "method": {"name": "r²SCAN", "program": "our DFT code", "known_error": "On alloys and other crystals with few anions or none in our tests, it missed measured formation enthalpies by 0.05 eV per atom and volumes by 1.5% on average. Its competing phases and elements may have used one too. Put on one zero, their energies agreed within 0.13 meV per atom in nine of ten, but about one magnetic run in fifty ended in another state."}, "notes": ["A learned potential took the relaxation's first steps, and DFT finished it. No distortion of lower symmetry was looked for, except any that an order of spins or orbitals brings, so the crystal may be unstable against one.", "The values with spin–orbit coupling rest on a further run, with no atom moved. All the others leave it out. In our tests on six compounds, our DFT code and VASP differed by 0.01 eV per atom on average in the coupling's effect on the formation energy.", "The hull is built from a list of measured and predicted phases of these elements, in the same method. Most of those were relaxed by a learned potential and then loosely by DFT, which in a few left the potential's cell as it was.", "In our tests the cohesive energies of 22 transition metals missed by 0.4 eV per atom on average, and a compound carries its elements' errors in proportion.", "The states at the Fermi level are averaged over about 0.1 eV.", "A label such as Al1 counts that element's sites, in the structure's order.", "The formation energy is relative to fcc Pd (ferromagnetic in r²SCAN, unlike the real metal; the moments lower that metal by about 10 meV per Pd atom), fcc Pt and fcc Al.", "Our list of phases has no other structure of this formula, so none was compared."], "structure": {"cell": {"a": 6.876, "c": 8.482}, "sites": [["Pd", "3a", 0, 0, 0], ["Pt", "9b", 0.036, 0.7659, 0.4628], ["Al", "3a", 0, 0, 0.6915], ["Al", "9b", 0.1026, 0.3952, 0.8998]], "relaxed_in": "r²SCAN", "before_relaxation": {"source": "a calculated one from the Open Quantum Materials Database", "space_group": "R3", "cell": {"a": 6.929, "c": 8.551}, "sites": [["Pd", "3a", 0, 0, 0], ["Pt", "9b", 0.0354, 0.7655, 0.4632], ["Al", "3a", 0, 0, 0.692], ["Al", "9b", 0.1027, 0.3954, 0.9002]]}}, "values": {"formation_energy_eV_per_atom": -1.076, "energy_above_hull_meV_per_atom": 0, "cohesive_energy_eV_per_atom": 5.51, "band_gap_eV": 0.0, "states_at_fermi_level_per_eV_per_atom": 0.17, "unenhanced_sommerfeld_coefficient_mJ_per_K2_per_mol_of_atoms": 0.41, "density_g_per_cm3": 11.47, "volume_Å3_per_atom": 14.47, "magnetic_order": "none", "formation_energy_with_spin_orbit_eV_per_atom": -1.053, "band_gap_with_spin_orbit_eV": 0.0, "states_at_fermi_level_with_spin_orbit_per_eV_per_atom": 0.17, "dimensions_of_bonding": 3, "is_polar": true, "nearest_neighbours_Å": {"Pt–Al": 2.58, "Pd–Al": 2.59}, "neighbours": {"Pd": "7 Al (3 at 2.59, 1 at 2.62 and 3 at 2.64 Å) and 6 Pt (3 at 2.99 and 3 at 3.01 Å)", "Pt": "7 Al at 2.58 to 2.63 Å, 2 Pd at 2.99 and 3.01 Å and 4 Pt (2 at 3.01 and 2 at 3.02 Å)", "Al1": "6 Pt at 2.61 Å, 1 Pd at 2.62 Å and 6 Al (3 at 3.00 and 3 at 3.01 Å)", "Al2": "5 Pt at 2.58 to 2.63 Å, 2 Pd at 2.59 and 2.64 Å and 6 Al (1 at 3.00, 1 at 3.01 and 4 at 3.02 Å)"}, "lowest_mixture_of_other_formulas": [{"formula": "PtAl", "space_group": "P2_13", "share_of_atoms": 0.5, "formation_energy_eV_per_atom": -1.11, "structure_is_from": "the Materials Project"}, {"formula": "PdPtAl2", "space_group": "P2_1", "share_of_atoms": 0.5, "formation_energy_eV_per_atom": -1.034, "structure_is_from": "OQMD"}], "energy_above_that_mixture_meV_per_atom": -4}, "notes_on_the_results": {"notes": ["The relaxed crystal is itself among the listed phases, one from OQMD.", "No lower state came from starting with parallel spins.", "Its electrons could fill whole bands, but these overlap the next by at least 1.19 eV."]}, "run_times": {"relaxation_and_ground_state": ["The learned potential PET-MAD, first guess at the structure, which DFT may not use (8 atoms): 7 s on 4 vCPUs (AMD EPYC).", "Our DFT code, r²SCAN single point, 5 runs (8 atoms): from 7 s (81 k-points, spin-polarised) to 25 s (686 k-points) on 4 vCPUs (AMD EPYC), summing to 65 s.", "Our DFT code, r²SCAN relaxation (8 atoms, 432 k-points, 4 steps): 10 s on 16 vCPUs (AMD EPYC).", "Our DFT code, r²SCAN single point with band energies (8 atoms, 432 k-points, bands at 342 k-points): 17 s on 16 vCPUs (AMD EPYC).", "Our DFT code, r²SCAN single point with density of states (8 atoms, 175 k-points, 1,400-point k-mesh for the density of states): 11 s on 16 vCPUs (AMD EPYC).", "Our DFT code, r²SCAN+SOC single point with density of states (8 atoms, 175 k-points, 1,400-point k-mesh for the density of states): 31 s on 16 vCPUs (AMD EPYC).", "Together these used 23 vCPU-minutes."]}}